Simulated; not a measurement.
{"formula": "Ag4P2S7", "space_group": "C2/c", "property": "surface energy and band edges", "of": {"face": "(1 1 0)", "termination": "S, with Ag at 0.70 Å and 2 S at 1.18 Å beneath it as cut"}, "method": {"name": "r²SCAN on a slab, with HSE06 for the band edges that are marked so", "program": "dft", "known_error": "In our tests on ten faces, ionisation energies were on average 0.4 eV off in HSE06 and 0.8 in r²SCAN, and up to 1.1 and 1.7 too low (MgO), and seven faces' affinities 0.3 and 0.4 eV off on average, and up to 0.9 and 1.2; the surface energy is untested."}, "notes": ["The band edges are the crystal's own, and leave out the face's states in the gap.", "The cut isn't flat, but goes round some atoms.", "The slab is bare and stoichiometric. A learned potential (PET-OMat) chose its cut and starting positions, from which r²SCAN relaxed it, with its middle held. A reconstruction may have been missed.", "The remaining notes are on the crystal's structure and ground state.", "r²SCAN puts Cu's and Ag's filled d levels too high, so such a compound's gap is typically 0.6 to 1.1 eV too narrow, and can close."], "caution": "Some of these results are doubtful; see the notes after them.", "values": {"surface_energy_J_per_m2": 0.27, "ionisation_energy_eV": 6.01, "electron_affinity_eV": 3.82, "ionisation_energy_hse06_eV": 6.48, "electron_affinity_hse06_eV": 3.58, "gap_at_face_eV": 2.03, "filled_surface_states_above_valence_top_eV": 0.16, "tensile_surface_stress_averaged_over_directions_N_per_m": -0.3, "outer_atoms_move_out_from_slab_middle_A": {"S": 0.07}}, "structure": {"cell": {"a": 10.881, "b": 6.547, "c": 16.333, "beta": 106.73}, "sites": [["Ag", "8f", 0.0394, 0.2153, 0.0538], ["Ag", "8f", 0.2421, 0.2084, 0.662], ["P", "8f", 0.1088, 0.1779, 0.8567], ["S", "4e", 0, -0.0024, 0.25], ["S", "8f", 0.0047, 0.3654, 0.5993], ["S", "8f", 0.1731, 0.064, 0.4359], ["S", "8f", 0.2439, 0.1786, 0.1766]], "relaxed_in": "r²SCAN", "starting_structure": "a measured one from the Crystallography Open Database", "slab": {"atoms": 78, "thickness_A": 16.6, "surface_cell": {"a": 6.35, "b": 16.0, "gamma": 98.3}}}, "ground_state": {"method": "r²SCAN", "program": "dft", "energy_above_hull_meV_per_atom": 0, "magnetic_order": "none"}, "notes_on_the_results": {"notes": ["Relaxing moves Ag atoms by up to 1.1 Å, so the values are of a face that has rearranged, and may no longer end as it was cut.", "The cut breaks 9.9 Ag–S (2.54 to 2.90 Å) bonds per nm², besides 2.0 Ag–S (3.37 Å) contacts, for the two new faces together."]}, "run_times": {"this_property": ["The learned potential PET-OMat, first guess at the structure, which DFT may not use (26 atoms): 9 s on 4 vCPUs (AMD EPYC).", "The learned potential PET-OMat, screening and relaxations of candidate slabs, 3 runs (at most 128 atoms): from 1.9 min (1 face) to 8.9 min (17 faces) on 16 vCPUs, summing to 14 min.", "r²SCAN relaxation in a fixed cell, 6 runs (cell with vacuum): from 16 s (26 atoms, 9 k-points, 7 steps) to 92 s (78 atoms, 6 k-points, 8 steps) on 16 vCPUs (AMD EPYC), summing to 4.8 min.", "r²SCAN single point, 10 runs: from 9 s (26 atoms, 40 k-points) to 68 s (78 atoms, 8 k-points, cell with vacuum) on 16 vCPUs (AMD EPYC), summing to 4.1 min.", "r²SCAN single point, 2 runs (26 atoms): 17 s (4 k-points, cell with vacuum) and 26 s (32 k-points) on 4 vCPUs (AMD EPYC).", "r²SCAN single point with band energies, 3 runs (cell with vacuum): from 38 s (52 atoms, 16 k-points, bands at 20 k-points) to 1.9 min (78 atoms, 8 k-points, bands at 17 k-points) on 16 vCPUs (AMD EPYC), summing to 4.2 min.", "r²SCAN single point with band energies (26 atoms, 15 k-points, bands at 1 k-point): 13 s on 4 vCPUs (AMD EPYC).", "HSE06 single point with band energies (26 atoms, 15 k-points, bands at 2 k-points): 36 s on 16 vCPUs (AMD EPYC).", "HSE06 single point, 3 runs (cell with vacuum): from 37 s (26 atoms, 4 k-points) to 56 s (52 atoms, 2 k-points) on 16 vCPUs (AMD EPYC), summing to 2.2 min.", "Together these used 8.1 vCPU-hours.", "These runs were for 3 cuts of its faces together."]}}